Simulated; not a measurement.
{"formula": "ScIrIn5", "space_group": "P4/mmm", "property": "plasma frequency and Fermi velocity", "method": {"name": "r²SCAN", "program": "The DFT code and BoltzTraP2 26.3.1", "known_error": "In our tests on 28 metals, its plasma frequencies missed the measured ones by 13% in the median and were mostly too high, most of all in the magnets Fe and FeSn, at 1.7 and 2.6 times the measured."}, "notes": ["BoltzTraP2 interpolated the bands from 320 irreducible k-points. The sums over the Fermi surface are at 300 K, without spin–orbit coupling. The plasma frequency is Drude's, unscreened. All electrons are taken to have one mean free path λ, which isn't calculated. Correlations that make electrons heavier are left out."], "values": {"plasma_frequency_eV": 4.61, "rms_fermi_velocity_1e5_m_per_s": 7.38, "resistivity_times_mean_free_path_1e-16_ohm_m2": 17.8, "lowest_plasma_frequency_eV": 3.87, "highest_plasma_frequency_eV": 4.94, "resistivity_times_mean_free_path_along_best_axis_1e-16_ohm_m2": 15.8, "resistivity_times_mean_free_path_along_worst_axis_1e-16_ohm_m2": 23.7}, "structure": {"cell": {"a": 4.589, "c": 7.289}, "sites": [["Sc", "1a", 0, 0, 0], ["Ir", "1b", 0, 0, 0.5], ["In", "1c", 0.5, 0.5, 0], ["In", "4i", 0, 0.5, 0.2945]], "relaxed_in": "r²SCAN", "starting_structure": "a calculated one from the Alexandria database"}, "ground_state": {"method": "r²SCAN", "program": "dft", "energy_above_hull_meV_per_atom": 0, "magnetic_order": "none"}, "notes_on_the_results": {"notes": ["The plasma frequency is 4.94 eV in the ab plane and 3.87 along c, with a root mean square of 4.61. On their own k-mesh, these sums have 0.33 states per eV and atom at the Fermi level.", "The resistivity times λ is 15.8 × 10⁻¹⁶ Ω m² in the ab plane and 23.7 along c, with a harmonic mean of 17.8."]}, "run_times": {"this_property": ["r²SCAN single point with band energies, 2 runs (7 atoms, 294 k-points): 13 s (bands at 60 k-points) and 19 s (bands at 144 k-points) on 4 vCPUs (AMD EPYC).", "r²SCAN single point with band energies, 3 runs (7 atoms, 294 k-points, bands at 320 k-points): 9 to 14 s each on 16 vCPUs (AMD EPYC), summing to 34 s.", "BoltzTraP2, band interpolation and Boltzmann transport, 3 runs (7 atoms, 4 bands): from 6 s (60 irreducible k-points) to 9 s (320 irreducible k-points) on 4 vCPUs (Intel Xeon), summing to 23 s.", "Together these used 13 vCPU-minutes."]}}